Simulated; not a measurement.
{"formula": "Co3Sn2S2", "space_group": "R-3m", "property": "relaxed structure and formation energy", "method": {"name": "r²SCAN", "program": "dft", "known_error": "On magnetic metals in our tests, it missed measured formation enthalpies by 0.08 eV per atom and volumes by 2% on average. Its competing phases and elements may have used any of our builds. Put on one zero, their energies agreed within 0.13 meV per atom in nine of ten, but about one magnetic run in fifty ended in another state."}, "notes": ["A learned potential took the relaxation's first steps, and DFT finished it. No distortion of lower symmetry was looked for, except any that an order of spins or orbitals brings, so the crystal may be unstable against one.", "The values with spin–orbit coupling rest on a further run, with no atom moved and the spins started along c. All the others leave it out.", "The hull is built from a list of measured and predicted phases of these elements, in the same method. Most of those were relaxed by a learned potential and then loosely by DFT, which in a few left the potential's cell as it was.", "In our tests the cohesive energies of 22 transition metals missed by 0.4 eV per atom on average, and a compound carries its elements' errors in proportion.", "A label such as Sn1 counts that element's sites, in the structure's order.", "Our list of phases has no other structure of this formula, so none was compared.", "r²SCAN can give a metal moments that are too large, or that the real one lacks, and can choose the wrong order.", "r²SCAN puts the magnetic metals Cr, Fe and Co too low in energy beside many of their compounds, so this crystal's energy above the hull may be too high."], "caution": "Some of these results are doubtful; see the notes after them.", "values": {"formation_energy_eV_per_atom": -0.286, "energy_above_hull_meV_per_atom": 20, "cohesive_energy_eV_per_atom": 4.09, "band_gap_eV": 0.0, "states_at_fermi_level_per_eV_per_atom": 0.25, "unenhanced_sommerfeld_coefficient_mJ_per_K2_per_mol_of_atoms": 0.59, "density_g_per_cm3": 7.36, "volume_Å3_per_atom": 15.43, "magnetic_order": "ferromagnetic", "kind_of_order_is_decided_in_this_method": false, "net_moment_μB_per_formula_unit": 1.0, "formation_energy_with_spin_orbit_eV_per_atom": -0.284, "band_gap_with_spin_orbit_eV": 0.0, "states_at_fermi_level_with_spin_orbit_per_eV_per_atom": 0.24, "dimensions_of_bonding": 3, "is_polar": false, "nearest_neighbours_Å": {"Co–S": 2.14, "Co–Sn": 2.66}, "neighbours": {"Co": "2 S at 2.14 Å (180° apart), 4 Sn (2 at 2.66 and 2 at 2.68 Å) and 4 Co at 2.68 Å", "Sn1": "6 Co at 2.66 Å and 6 S at 3.17 Å [2 more S at 3.65 Å]", "Sn2": "6 Co at 2.68 Å and 2 S at 2.86 Å", "S": "3 Co at 2.14 Å and 4 Sn (1 at 2.86 and 3 at 3.17 Å)"}, "shortest_distances_of_other_pairs_Å": {"Sn–Sn": 3.78}, "lowest_mixture_of_other_formulas": [{"formula": "Co2Sn3S3", "space_group": "R-3", "share_of_atoms": 0.762, "formation_energy_eV_per_atom": -0.401, "structure_is_from": "Alexandria"}, {"formula": "Co", "share_of_atoms": 0.238}], "energy_above_that_mixture_meV_per_atom": 20}, "measured": ["Measured at an unlisted temperature: a = 5.357 Å and c = 13.127 Å (Solid State Sciences 11, 513, 2009; COD 1528948). The relaxed volume is 0.7% smaller. In the measured cell, the relaxed fractional coordinates put every atom within 0.04 Å of its measured place.", "The measured topological class is that of a semimetal whose bands touch, a magnetic Weyl semimetal, at 20 K, by angle-resolved photoemission, on a single crystal (Wang et al., Nature Communications, 2018).", "The measured magnetic order is ferromagnetic, at 15 K, by neutron diffraction and polarimetry, on a single crystal (Soh et al., arXiv:2110.00475, 2021).", "The measured net moment is about 0.9 μB per formula unit, at 2 K, by SQUID magnetometry, on a single crystal (Thakur et al., arXiv:2002.05062, 2020).", "The measured ordered moment of its Co atoms is about 0.28 μB, at 8 K, by neutron diffraction, on co-aligned single crystals (Liu et al., arXiv:2006.07339, 2020).", "The measured Curie temperature is about 177 K, by magnetometry, on a single crystal (Kassem et al., arXiv:2005.13920, 2020).", "The measured direction of the moments is along c, at 15 K, by neutron diffraction and polarimetry, on a single crystal (Soh et al., arXiv:2110.00475, 2021).", "The measured spin-wave stiffness is 237 meV Å², for spin waves along c, at 8 K, by inelastic neutron scattering, on co-aligned single crystals (Liu et al., arXiv:2006.07339, 2020).", "The measured spin-wave stiffness is 803 meV Å², for spin waves in the basal plane, at 8 K, by inelastic neutron scattering, on co-aligned single crystals (Liu et al., arXiv:2006.07339, 2020).", "The measured magnetocrystalline anisotropy constant is 0.9 MJ/m³, at 2 K, from magnetisation curves, on a single crystal (Shin et al., arXiv:2105.03892, 2021).", "The measured resistivity is 337 μΩ cm, in the basal plane, at room temperature, by a four-probe measurement, on a single crystal (Li et al., arXiv:1908.08567, 2019).", "The measured Sommerfeld coefficient is 11 mJ/K² per mole of formula units, at low temperatures, from the heat capacity, on a single crystal (Lyu et al., arXiv:2609.24044, 2026).", "The measured anomalous Hall conductivity is 1130 S/cm, in size, with the magnetisation along c, at 2 K, from Hall and longitudinal resistivities, on a single crystal (Liu et al., arXiv:1712.06722, 2017).", "The measured binding energy of the core level of its S atoms is about 161.8 eV, for the 2p3/2 line, counted from the Fermi level, below 30 K, by x-ray photoelectron spectroscopy, on a single crystal (Sreedhar et al., arXiv:2508.01826, 2025).", "A real order can be non-collinear, or repeat over a longer distance than any of the few arrangements that are calculated.", "A measured moment includes the orbital part, which a calculation without spin–orbit coupling leaves out.", "An ordered moment that is measured by neutrons includes the orbital part, and in an antiferromagnet is lowered by zero-point fluctuations of the spins, while a calculated one is the spin within a sphere.", "Measured: Sommerfeld coefficient 1.57 mJ/(K² mol of atoms) (at low temperatures, from the heat capacity, on a single crystal).", "Measured: density 7.23 g/cm³ (rhombohedral, calculated from lattice parameters).", "Measured: density 7.29 g/cm³ (rhombohedral, 123 K, calculated from X-ray cell).", "Measured: net moment 0.129 μB/atom (roughly, at 2 K, by SQUID magnetometry, on a single crystal).", "Measured: saturation moment per atom 0.13 μB (shandite).", "Measured: saturation moment per atom 0.1412 μB (single crystal, 50 K, saturation magnetisation from M-H loop).", "Measured: volume 15.54 Å³/atom (diffraction)."], "structure": {"cell": {"a": 5.362, "c": 13.012}, "sites": [["Co", "9d", 0.5, 0, 0.5], ["Sn", "3a", 0, 0, 0], ["Sn", "3b", 0, 0, 0.5], ["S", "6c", 0, 0, 0.2805]], "relaxed_in": "r²SCAN", "before_relaxation": {"source": "a measured one from the Crystallography Open Database", "space_group": "R-3m", "cell": {"a": 5.357, "c": 13.127}, "sites": [["Co", "9d", 0.5, 0, 0.5], ["Sn", "3a", 0, 0, 0], ["Sn", "3b", 0, 0, 0.5], ["S", "6c", 0, 0, 0.283]]}}, "notes_on_the_results": {"notes": ["The states at the Fermi level are averaged over about 0.1 eV. Its bands overlap so little that this average may be what gives it most of them, so they and the Sommerfeld coefficient are only rough.", "Through its 6 S, Sn1 shares edges with 6 Sn, and corners with 6 Sn (Sn–S–Sn 77°). Through its 2 S, Sn2 shares corners with 6 Sn (Sn–S–Sn 77°). That count leaves out Co.", "The formation energy is relative to ferromagnetic fcc Co (lower in r²SCAN than its usual form), grey Sn and orthorhombic S₈.", "The relaxed crystal is itself among the listed phases, one from the Materials Project, and the Materials Project or the COD lists a sample in its space group.", "The magnetic order is undecided, since the lowest states are too close to rank with confidence.", "It has no gap, as the valence and conduction bands overlap, by at least 0.12 eV.", "With spin–orbit coupling it has no gap, as the valence and conduction bands, of both spins together, overlap by at least 0.10 eV. Without it there is none, as they overlap by at least 0.12 eV. The two overlaps come from different k-points, so a change in them needn't all be the coupling's."]}, "run_times": {"relaxation_and_ground_state": ["r²SCAN single point, 6 runs (7 atoms): from 6 s (108 k-points, spin-polarised) to 39 s (1,024 k-points, spin-polarised) on 4 vCPUs (AMD EPYC), summing to 89 s.", "r²SCAN single point, 6 runs (14 atoms, spin-polarised): from 7 s (242 k-points, light settings) to 22 s (256 k-points, light settings) on 16 vCPUs (AMD EPYC), summing to 1.7 min.", "r²SCAN relaxation, 3 runs (spin-polarised): from 9 s (7 atoms, 7×7×7 k-mesh, 6 steps) to 32 s (14 atoms, 200 k-points, 5 steps) on 16 vCPUs (AMD EPYC), summing to 54 s.", "r²SCAN single point, 2 runs (spin-polarised, light settings): 22 s (7 atoms, 432 k-points) and 26 s (14 atoms, 242 k-points) on 16 vCPUs (AMD EPYC).", "r²SCAN single point with band energies, 5 runs (7 atoms, 1,024 k-points, spin-polarised): from 8 s (bands at 30 k-points) to 27 s (bands at 689 k-points) on 16 vCPUs (AMD EPYC), summing to 68 s.", "r²SCAN single point with density of states (7 atoms, 6×6×6 k-mesh, 12×12×12 k-mesh for the density of states, spin-polarised): 7 s on 16 vCPUs (AMD EPYC).", "r²SCAN+SOC single point with density of states (7 atoms, 6×6×6 k-mesh, 12×12×12 k-mesh for the density of states): 53 s on 16 vCPUs (AMD EPYC).", "r²SCAN+SOC single point with band energies (7 atoms, 6×6×6 k-mesh, bands at 18 k-points): 33 s on 16 vCPUs (AMD EPYC).", "Together these used 1.7 vCPU-hours."]}}